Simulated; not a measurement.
{"formula": "SnGeS4", "space_group": "C2/m", "property": "band gap", "method": {"name": "HSE06, without phonons or spin–orbit coupling, but for the values that name the coupling", "program": "dft", "known_error": "In our tests on 150 semiconductors to which it gave 1 to 4 eV, HSE06 missed the measured gap by 0.3 eV on average, and was up to about 1 eV too narrow in ionic ones."}, "notes": ["HSE06's band edges were sought on its k-mesh, at points where the ground state's bands lie at or near their edges, and where its own levels pointed to a narrower gap. So a place that symmetry doesn't fix is usually taken from those bands, and is only rough.", "The change that spin–orbit coupling makes to the gap is from HSE06 made self-consistent with it.", "Coordinates of k are in the reciprocal axes of the conventional cell."], "values": {"band_gap_eV": 1.79, "gap_type": "indirect", "valence_top_at": "near k = (0.63, 0, −0.37)", "conduction_bottom_at": "Γ", "least_direct_gap_eV": 2.0, "least_direct_gap_at": "Γ", "band_gap_with_spin_orbit_eV": 1.79, "least_direct_gap_with_spin_orbit_eV": 1.99}, "structure": {"cell": {"a": 13.378, "b": 3.539, "c": 6.142, "beta": 117.66}, "sites": [["Sn", "2a", 0, 0, 0], ["Ge", "2d", 0, 0.5, 0.5], ["S", "4i", 0.119, 0, 0.467], ["S", "4i", 0.3789, 0, 0.0609]], "relaxed_in": "r²SCAN+rVV10", "starting_structure": "a calculated one from the Alexandria database"}, "ground_state": {"method": "r²SCAN+rVV10", "program": "dft", "energy_above_hull_meV_per_atom": 82, "band_gap_eV": 1.25, "band_gap_with_spin_orbit_eV": 1.25, "magnetic_order": "none"}, "run_times": {"this_property": ["HSE06 single point with band energies, 2 runs (6 atoms): 6 s (36 k-points, bands at 2 k-points) and 12 s (135 k-points, bands at 9 k-points) on 16 vCPUs (AMD EPYC).", "HSE06+SOC single point with band energies (6 atoms, 36 k-points, bands at 2 k-points): 35 s on 16 vCPUs (AMD EPYC).", "Together these used 14 vCPU-minutes."]}}